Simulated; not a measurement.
{"title": "A matched pair for the selective deposition of HfO₂: HfCp₂Cl₂, with no inhibitor, on Ru(0001) and on HfO₂", "precursor": "HfCp₂Cl₂ [dichlorobis(cyclopentadienyl)hafnium]", "series": ["Selective deposition: each precursor, with no inhibitor, on two surfaces. The first is bare Ru(0001), and the second is amorphous HfO₂ with 6.7 OH per nm²"], "method": "Plane-wave PAW DFT, on periodic slabs. Learned potentials quenched any glass and proposed the poses and paths, and r²SCAN+rVV10 refined the lowest, so it gives the structures, bond lengths and charges. The other functionals' energies are single points on those structures, with hybrids only where the slab has a gap. A lower pose or path may exist, and only a few sorts of first reaction were searched.", "known_errors": "Such calculations failed our test of whether they predict a measured selectivity. A kinetic rule, which we fixed beforehand, turned their energies into a call of growth on one surface, on the other, or with no selectivity. It was right for 22 of 50 published cases (44%), where always saying “no selectivity” is right for 25. Of the 25 selective cases it got 6 and had 3 backwards, and it called 9 of the other 25 selective. Where all the functionals agreed it was right for 19 of 38. On 24 further cases it got 11, as does that same guess. This tests the slabs, the energies and that rule together, and says nothing of any one energy's accuracy. The simpler comparisons of rates that are given here weren't tested themselves, and neither they nor the methods' agreement should be read as a forecast of whether or where a film grows. Each surface is one small, ideal patch, which is taken to stay as it is. A rate is that of the most reactive site that was found, however scarce, so a face with few such sites can seem as reactive as one with many. Steps, grain boundaries, dirt, later reactions, the precursor's decomposition in the gas and the growth of nuclei are left out, so a ratio of first steps' rates isn't a film's selectivity. This method's transition states missed our check against measurements: r²SCAN+rVV10 put 18 of 19, mostly of small molecules on silicon and metals, lower against the gas than experiments do, and was off by 0.38 eV on average (76% of their mean size, or 3.7 decades in a rate at 250 °C), and rev-vdW-DF2 by 0.30 eV (59%). A second check judged r²SCAN+rVV10's mean errors by pass marks that we fixed beforehand. Its measurements are mostly of small molecules, and its desorptions mostly of weakly bound ones, near 200 K. The 55 free-energy barriers to desorption from metals were 22% off, mostly too high, which passes, but is no better than guessing one value for all (rev-vdW-DF2 was 30% off, mostly too low, and misses). Without Au and Ag r²SCAN+rVV10's error is 32%, which would miss. The 31 on bare oxides and graphite were 18% off, which passes (rev-vdW-DF2 was 29% off, and misses). The 20 prefactors of desorption were 1.5 decades off, mostly too high, which only just passes, but is no better than guessing one value for all. The 16 free-energy barriers to a first reaction on metals were 26% off, mostly too low, which misses (rev-vdW-DF2 was 26% off, mostly too low, and misses). The 14 free-energy barriers to a layer's decomposition on metals were 51% off, mostly too high, which misses, and is no better than guessing one value for all (rev-vdW-DF2 was 50% off, and misses). The worst was four times too high, in a perfect layer that left its fragments no free site, and 3 more layers gave no value. The 10 chances that a precursor reacts at a collision were 4.2 decades off, too high in 8, which misses, and is no better than guessing one value for all (rev-vdW-DF2 was 4.0 decades off, too high in 8, and misses). About half of those references are our estimates from the dose that saturates a face, whereas the calculation is for its best site. The 12 chances that H₂ or CH₄ reacts at a collision with a metal were 1.6 decades off, too high in 12, which passes (rev-vdW-DF2 was 1.0 decades off, too high in 10, and passes). The 43 full layers' densities were 27% off, which misses. On metals the outcome was right for 42 of 43 molecules that react on heating, and 18 of 27 that leave whole, which misses. Another 5 of its slowest cases hadn't ended. No rate was checked for a precursor of Mo, Ru or Hf, on a native oxide, or for any precursor on a layer.", "definitions": "Energies are electronic ones, in eV, with no zero-point term. A binding energy, a top and a reaction energy count from the surface and the molecule apart, and are negative where they lie lower. A reaction's top is its highest saddle, or what stands in for one, and its products may lie higher still. Its barrier is that top above the whole molecule's bound state, as it's given. No barrier was searched between that state and the gas or a path's start, so the desorption barrier is taken as the binding's size. A reaction's values are those of the site where its path was followed, and its product may lie lower at another. A table of the fastest reaction's rates takes each method's own fastest at each temperature. A star marks what is bound to the surface, and ·H a molecule or ligand that has taken up a hydrogen.", "rates": {"about": "Rates are by transition-state theory, from each named method's energies on r²SCAN+rVV10's structures, with a value for each temperature. The spread is the range of the methods' logarithms. rev-vdW-DF2 and optB88-vdW are close kin, so their agreement shows little. Gases are ideal, with their translation, rigid rotation, symmetry number and spin. Calculated vibrations are r²SCAN+rVV10's harmonic ones, of the whole molecule and of the surface's light atoms that it engages. A small imaginary one counts as real, and any under 50 cm⁻¹ is raised to that. Estimated vibrations come from a rule of ours, which turns a gas's rigid motions into soft vibrations and is fitted to calculated ones, so their prefactors are only typical ones. On 919 calculated states, most of them outside that fit, it misses the free energy's thermal part by 12% on average (about 13-fold in a rate at 280 °C), and by far more with bulky ligands, so it's shifted to match a like calculated state where there is one. Every site is taken to cover 0.2 nm², to match the calculated one, to ignore its neighbours and to trap each molecule that strikes it while it's empty. Desorption follows from that by detailed balance. “At once” marks a constant over kT/h, about 10¹³ s⁻¹, where this theory fails and no spread is given. A reaction's rate is how fast an unreacted site is converted for good, if that were its only reaction. A product can fall back until its by-product leaves, or until a further step uses it up, which is assumed to take a second. Only the time that a site spends unreacted is counted, so a rate can exceed that step's. An H atom that splits off an arriving molecule on a metal is assumed not to return. The rate includes the wait for a molecule, so it can't exceed the collisions, and methods that all reach that limit may still differ on the barrier. Tunnelling, other conformers and a weakly bound molecule's free gliding are left out, so the spread isn't the whole error. These are single steps on an ideal face, and not rates of growth.", "celsius": [150, 250, 350], "pressures_Pa": {"precursor": 10}}, "surfaces": {"Ru(0001)": {"is": "bare Ru(0001)", "work_function_eV": {"r²SCAN+rVV10": 5.15}}, "HfO₂": {"is": "amorphous HfO₂ with 6.7 OH per nm²", "note": "This is one patch of 1.2 nm² of one glass, whose sites differ from each other and from other patches'.", "slab's_band_edges_from_the_vacuum_eV": {"r²SCAN+rVV10": {"highest_filled": -5.69}, "HSE06-D3(BJ)": {"highest_filled": -6.39, "lowest_empty": -1.07}}}}, "precursor_on_the_clean_surfaces": {"HfO₂": {"cell": "1.19 nm², 105 atoms before the gas, 1×1 k-points and 540 eV", "whole_molecule": {"held_by": "1 hydrogen bond between its Cl and the face's H", "shortest_distances_Å": {"its Cl to the face's H": 2.49}, "bader_charge_of_the_bound_molecule_e": 0.0, "binding_energy_eV": {"r²SCAN+rVV10": -1.34, "rev-vdW-DF2": -1.17, "optB88-vdW": -1.5, "HSE06-D3(BJ)": -1.7, "ωB97M-V": -1.51, "spread": "0.53 eV (40%)"}, "vibrations": "calculated", "desorption": {"log10_prefactor_per_second_at_250_C": 17.6, "log10_rate_constant_per_second": {"r²SCAN+rVV10": [2.9, 5.8, 7.7], "rev-vdW-DF2": [5.0, 7.4, 9.0], "optB88-vdW": [1.0, 4.2, 6.3], "HSE06-D3(BJ)": [-1.3, 2.3, 4.8], "ωB97M-V": [0.9, 6.3]}}}, "fastest_reaction_by_r²SCAN+rVV10_at_250_C": {"equation": "O–H* + HfCp₂Cl₂ → O–Hf(C₅H₅)₂Cl* + HCl", "sort": "exchange of its Cl with the face's O–H", "lengths_at_its_top_Å": {"O–H, parting": 2.23, "H–Cl, forming": 1.3, "Hf–O, forming": 1.94}, "top_eV": {"r²SCAN+rVV10": -0.56, "rev-vdW-DF2": -0.34, "optB88-vdW": -0.68, "HSE06-D3(BJ)": -0.8, "ωB97M-V": -0.62, "spread": "0.46 eV (82%)"}, "reaction_energy_with_the_by_product_in_the_gas_eV": {"r²SCAN+rVV10": -0.27, "rev-vdW-DF2": -0.13, "optB88-vdW": -0.38, "HSE06-D3(BJ)": -0.49, "ωB97M-V": -0.35, "spread": "0.36 eV (133%)"}, "desorption_barrier_of_the_by_product_eV": {"r²SCAN+rVV10": 0.51, "rev-vdW-DF2": 0.46, "optB88-vdW": 0.53, "HSE06-D3(BJ)": 0.53, "ωB97M-V": 0.43, "spread": "0.10 eV (20%)"}, "vibrations": "calculated", "log10_prefactor_per_second_at_250_C": 13.4}, "other_reactions": [{"equation": "HfCp₂Cl₂ → Hf(C₅H₅)₂Cl* + Cl*", "doubts": ["Some of these results are doubtful; see the notes after them."], "r²SCAN+rVV10": {"top_eV": -0.78, "reaction_energy_eV": -1.45}, "notes_on_the_results": {"doubts": ["At 250 °C its product mostly falls back.", "Another proposed path, which might be lower, came to nothing in DFT."]}}, {"equation": "O–H* + HfCp₂Cl₂ → O–Hf(C₅H₅)Cl₂* + CpH", "r²SCAN+rVV10": {"top_eV": -0.71, "reaction_energy_with_the_by_product_in_the_gas_eV": -1.41}}, {"equation": "HfCp₂Cl₂ → HfC₁₀H₁₀Cl* + Cl*", "doubts": ["Some of these results are doubtful; see the notes after them."], "r²SCAN+rVV10": {"top_eV": -0.25, "reaction_energy_eV": -1.44}, "notes_on_the_results": {"doubts": ["At 250 °C its product mostly falls back.", "One of its bonds parts where no saddle was located, so its saddle is that of another stage."]}}]}}, "comparison": {"about": "These are calculated steps on ideal slabs, and no forecast of whether or where a film grows, even where the methods agree. A rule that we built on such steps called 22 of 50 published cases of selective deposition rightly (44%), where always saying “no selectivity” gets 25. What follows comes from the same states as the rates above. The precursor's uptake is how often an empty site gains it for at least a second. Where the bound molecule stays that long, every collision is assumed to count, less any that a calculated saddle before that state turns back. Otherwise it's the collisions times the chance of its likeliest reaction that leaves its central atom there. It has a range where a product can fall back or carry that atom off, or where the whole molecule, if it ignored its neighbours, would fill most sites but leaves within a second, as the further step that uses that state up takes a second or no time. Where r²SCAN+rVV10 has a by-product leave within that second, its calculated exit is the further step, and gives no range.", "log10_of_the_precursor's_uptake_on_Ru(0001)_over_that_on_HfO₂": {"r²SCAN+rVV10": [0.0, 0.1, 0.4], "rev-vdW-DF2": [0.8, 1.3, 1.7], "optB88-vdW": [0.0, 0.0, 0.1], "spread": [0.8, 1.3, 1.6]}, "at_250_C": "By r²SCAN+rVV10, on Ru(0001) the precursor binds by 2.1 eV and stays, and is assumed to be taken up at every collision, which is an upper limit, as any barrier on its way in is left out. On HfO₂ the precursor is taken up by reacting (O–H* + HfCp₂Cl₂ → O–Hf(C₅H₅)₂Cl* + HCl), at about 10^4 s⁻¹. Its calculated uptake is within tenfold on the two by r²SCAN+rVV10 and optB88-vdW, but at least tenfold faster on Ru(0001) by rev-vdW-DF2. It's over 1 s⁻¹ on both by all 3 methods."}, "run_times": {"about": "Measured hours of all the calculations that this pair draws on, most of which other records share. A card is a GPU.", "programs": ["dft", "dft", "PET-MAD-S 1.6.0", "simple-dftd3 1.7"], "r²SCAN+rVV10": {"core_hours": 810.93, "card_hours": 0.62}, "rev-vdW-DF2": {"core_hours": 38.4}, "optB88-vdW": {"core_hours": 39.47}, "HSE06-D3(BJ)": {"core_hours": 0.12, "card_hours": 0.14}, "ωB97M-V": {"core_hours": 0.32, "card_hours": 0.35}, "searches, and other runs": {"core_hours": 217.24, "card_hours": 0.18}}}